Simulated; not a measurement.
{"formula": "AgBi2VO6", "space_group": "R3", "property": "relaxed structure and formation energy", "method": {"name": "r²SCAN", "program": "dft", "known_error": "On oxides and halides in our tests, it missed measured formation enthalpies by 0.07 eV per atom and volumes by 1% on average. Its competing phases and elements may have used any of our builds. Put on one zero, their energies agreed within 0.13 meV per atom in nine of ten, but about one magnetic run in fifty ended in another state."}, "notes": ["A learned potential took the relaxation's first steps, and DFT finished it. No distortion of lower symmetry was looked for, except any that an order of spins or orbitals brings, so the crystal may be unstable against one.", "The values with spin–orbit coupling rest on a further run, with no atom moved. All the others leave it out. In our tests on four compounds of Pb, formation energies lay 0.12 eV per atom below measured enthalpies on average without the coupling, and 0.03 below with it.", "The hull is built from a list of measured and predicted phases of these elements, in the same method. Most of those were relaxed by a learned potential and then loosely by DFT, which in a few left the potential's cell as it was.", "In our tests the cohesive energies of 22 transition metals missed by 0.4 eV per atom on average, and a compound carries its elements' errors in proportion.", "Without spin–orbit coupling, which lowers free atoms of Tl, Pb, Bi and Po, the cohesive energy is too high.", "A label such as Bi1 counts that element's sites, in the structure's order.", "The formation energy is relative to fcc Ag, rhombohedral Bi, bcc V and O₂ molecules.", "Our list of phases has no other structure of this formula, so none was compared.", "r²SCAN puts Cu's and Ag's filled d levels too high, so such a compound's gap is typically 0.8 to 1.5 eV too narrow, and can close.", "With spin–orbit coupling a gap in r²SCAN is usually too narrow, so it needn't be nearer the real one than the gap without."], "caution": "Some of these results are doubtful; see the notes after them.", "values": {"formation_energy_eV_per_atom": -1.533, "energy_above_hull_meV_per_atom": 89, "cohesive_energy_eV_per_atom": 4.45, "band_gap_eV": 1.74, "gap_is_direct": false, "least_direct_gap_eV": 1.84, "density_g_per_cm3": 8.0, "volume_Å3_per_atom": 13.97, "magnetic_order": "none", "formation_energy_with_spin_orbit_eV_per_atom": -1.438, "band_gap_with_spin_orbit_eV": 1.55, "least_direct_gap_with_spin_orbit_eV": 1.65, "dimensions_of_bonding": 3, "is_polar": true, "nearest_neighbours_Å": {"V–O": 1.74, "Bi–O": 2.18, "Ag–O": 2.26}, "neighbours": {"Ag": "6 O (3 at 2.26 and 3 at 2.84 Å) [AgO₆ octahedron, uneven bonds, angles 73 to 116°]", "Bi1": "6 O (3 at 2.18 and 3 at 2.57 Å)", "Bi2": "6 O (3 at 2.29 and 3 at 2.46 Å)", "V": "6 O (3 at 1.74 and 3 at 2.13 Å) [VO₆ octahedron, uneven bonds, angles 75 to 102°]", "O1": "1 V at 2.13 Å, 2 Bi at 2.18 and 2.29 Å and 1 Ag at 2.26 Å", "O2": "1 V at 1.74 Å, 2 Bi at 2.46 and 2.57 Å and 1 Ag at 2.84 Å"}, "shortest_distances_of_other_pairs_Å": {"Bi–V": 3.1, "Ag–Bi": 3.54, "Ag–V": 3.88}, "lowest_mixture_of_other_formulas": [{"formula": "Bi4V2O11", "space_group": "P2_1/c", "share_of_atoms": 0.68, "formation_energy_eV_per_atom": -1.881, "structure_is_from": "the Materials Project"}, {"formula": "Ag5BiO4", "space_group": "P2_1/c", "share_of_atoms": 0.2, "formation_energy_eV_per_atom": -0.448, "structure_is_from": "the Materials Project"}, {"formula": "BiVO4", "space_group": "I4_1/a", "share_of_atoms": 0.12, "formation_energy_eV_per_atom": -2.116, "structure_is_from": "the Materials Project"}], "energy_above_that_mixture_meV_per_atom": 89}, "structure": {"cell": {"a": 5.808, "c": 14.346}, "sites": [["Ag", "3a", 0, 0, 0], ["Bi", "3a", 0, 0, 0.2533], ["Bi", "3a", 0, 0, 0.75], ["V", "3a", 0, 0, 0.4692], ["O", "9b", 0.0064, 0.7453, 0.3638], ["O", "9b", 0.0592, 0.2946, 0.5225]], "relaxed_in": "r²SCAN", "before_relaxation": {"source": "a calculated one from the Alexandria database", "space_group": "R3", "cell": {"a": 5.846, "c": 15.067}, "sites": [["Ag", "3a", 0, 0, 0], ["Bi", "3a", 0, 0, 0.2482], ["Bi", "3a", 0, 0, 0.7477], ["V", "3a", 0, 0, 0.4567], ["O", "9b", 0.0133, 0.746, 0.3564], ["O", "9b", 0.0393, 0.2911, 0.5093]]}}, "notes_on_the_results": {"notes": ["In a separate calculation of its elastic constants at 0 K, a strain lowered the structure's energy, so it came out mechanically unstable. These values are for it undistorted.", "Through its 6 O, Ag shares a face with 1 Bi, edges with 3 Bi, and corners with 3 Bi and 6 V. Through its 6 O, Bi1 shares a face with 1 V, edges with 3 Ag, and corners with 6 Bi (Bi–O–Bi 111 to 132°) and 3 V. Through its 6 O, Bi2 shares a face with 1 Ag, edges with 3 V, and corners with 3 Ag and 6 Bi (Bi–O–Bi 111 to 132°). Through its 6 O, V shares a face with 1 Bi, edges with 3 Bi, and corners with 6 Ag and 3 Bi.", "By learned potentials' estimate, a mixture with Bi₃VO₇ (from OQMD, space group P-1), which is large and not calculated here, lies about 6 meV per atom below the lowest calculated mixture of competing phases. That is too little for an estimate to count, so the energy above the hull may be too low. The estimate rests on a structure that a learned potential relaxed, and DFT didn't.", "No moments survive from a start with parallel spins.", "The band gap is indirect, from a point near k = (0.28, 0, 0.45) to a point near k = (0.32, −0.16, 1.25). The least direct gap lies at a point near k = (0.31, −0.1, 1.04). Here k is in the reciprocal axes of the conventional cell."]}, "run_times": {"relaxation_and_ground_state": ["The learned potential PET-OMat, first guess at the structure, which DFT may not use (10 atoms): 13 s on 4 vCPUs (AMD EPYC).", "r²SCAN single point, 3 runs (10 atoms): from 7 s (50 k-points) to 14 s (7×7×7 k-mesh) on 4 vCPUs (AMD EPYC), summing to 30 s.", "r²SCAN relaxation (10 atoms, 4×4×4 k-mesh, 8 steps): 14 s on 4 vCPUs (AMD EPYC).", "r²SCAN single point with band energies, 4 runs (10 atoms, 4×4×4 k-mesh): from 8 s (bands at 15 k-points) to 20 s (bands at 82 k-points) on 4 vCPUs (AMD EPYC), summing to 48 s.", "r²SCAN+SOC single point with band energies, 2 runs (10 atoms, 50 k-points): 8 s (bands at 13 k-points) and 15 s (with a search for the band edges over many further k-points) on 16 vCPUs (AMD EPYC).", "Together these used 13 vCPU-minutes."]}}